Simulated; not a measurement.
{"formula": "Zr3TaC4", "space_group": "Cmmm", "property": "optical response and colour of a metal", "method": {"name": "r²SCAN", "program": "dft", "known_error": "In our tests on 21 metals, its reflectance near 633 nm missed the measured one by 4 percentage points in the median, but by 19 to 28 in copper, TiN and AuAl₂, and in an earlier test by 38 in VN."}, "notes": ["The spectrum is that of independent particles, without local fields or spin–orbit coupling. The free electrons' damping isn't calculated, but taken as 0.1 eV. The transitions between bands are smeared by 0.1 eV, and their lifetimes, which would smooth peaks and dips, are left out.", "A reflectance is a flat surface's at normal incidence, and the colour is that of its mirror reflection in daylight. They and ε are means over polarisations. The film is free-standing and has that mean ε, and the sunlight is AM1.5G. The sphere is far smaller than the wavelength, and a value for a range is a mean over photon energy.", "The lowest plasmon is taken as the first energy at which ε₁ rises through zero with an ε₂ under 2, or under 5 if that zero is sharp. The strongest peak of energy loss can lie far higher. Over 8 eV ε₁ often grazes zero, so the plasmon can be many eV wide, and another zero could have counted. Its energy hasn't been tested against measurement."], "structure": {"cell": {"a": 6.575, "b": 9.274, "c": 3.28}, "sites": [["Zr", "2a", 0, 0, 0], ["Zr", "4f", 0.25, 0.25, 0.5], ["Ta", "2b", 0.5, 0, 0], ["C", "4h", 0.2601, 0, 0.5], ["C", "4i", 0, 0.2557, 0]], "relaxed_in": "r²SCAN", "starting_structure": "a calculated one from the Alexandria database"}, "values": {"unscreened_plasma_energy_of_free_electrons_eV": 5.22, "polarisation_of_plasmon_and_onset": "none, as they are those of the mean ε", "lowest_plasmon_eV": 16.84, "interband_onset_eV": null, "reflectance_percent": {"450 nm": 40, "550 nm": 40, "633 nm": 37, "650 nm": 36}, "permittivity_at_633_nm": {"ε1": 9.8, "ε2": 10}, "interband_ε2": {"0.5 eV": 8.7, "0.75 eV": 8.0, "1 eV": 6.4, "1.25 eV": 5.8, "1.5 eV": 5.9, "2 eV": 10, "3 eV": 12, "5 eV": 11}, "colour_CIELAB": {"L*": 69, "a*": -2, "b*": 0, "C*": 2}, "sunlight_absorbed_by_an_opaque_piece_percent": 54, "daylight_through_a_10_nm_film_percent": 34, "width_of_hyperbolic_range_eV": 0.0, "absorption_of_a_small_sphere_in_water_um2_per_um3": {"400 to 700 nm": 11, "700 to 1350 nm": 11}, "mean_interband_ε2_from_800_to_2500_nm": 6.8}, "ground_state": {"method": "r²SCAN", "program": "dft", "energy_above_hull_meV_per_atom": 1, "magnetic_order": "none"}, "notes_on_the_results": {"notes": ["The free electrons' plasma energy is 5.22 eV (5.2 along a, 5.3 along b and 5.2 along c). The mean ε₁ first rises through zero at 1.33 eV, but with an ε₂ of 6.9 that is too damped to count as a plasmon. The lowest zero that is sharp, or has little loss, is the plasmon at 16.84 eV.", "Up to 8 eV, the mean ε₂ of the transitions between bands has local peaks of 12 at 3.3 eV and 14 at 4.6 eV. It is already over 1 at 0.3 eV, the lowest energy that is looked at, so no onset is given. A clear window, in which it stays under 1 just above the plasmon, is looked for only where the plasmon lies under 5 eV.", "Between 0.5 and 5 eV, a small sphere of it in water absorbs with its most prominent peak at 1.25 eV, where its cross-section for each volume is 18 μm² per μm³ and ε is −2.3 + 7.0i for the polarisation that absorbs most. By 5 eV that cross-section has risen further, to 41. The sphere's plasmon needs ε₁ near −3.5 and a small ε₂."]}, "run_times": {"this_property": ["r²SCAN single point with independent-particle optics (8 atoms, 600 k-points, 53 empty bands): 28 min on 4 vCPUs (AMD EPYC)."]}}